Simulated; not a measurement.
{"title": "SiH₃Cl(g) → SiH₂Cl* + H*, at neighbouring atoms of two dimers in one row (bare Si and bare Ge) on Si(001)-2×1", "sort": "dissociative adsorption", "process": "epitaxy on Si from the vapour, or its doping, pretreatment or contamination", "equation": "SiH₃Cl(g) → SiH₂Cl* + H*", "surface": "Si(001)-2×1: rows of dimers, eight to a cell. It is clean. The site is neighbouring atoms of two dimers in one row (Si and Ge), which are bare. In the equation, * marks a group on the surface.", "molecules": ["chlorosilane"], "series": [{"series": "dissociative adsorption, as the reaction changes (crystal: Si; face: (001)-2×1; cover of the other sites: none; at neighbouring atoms of two dimers in one row (bare Si and bare Ge))", "what_changes": "the reaction", "here": "SiH₃Cl(g) → SiH₂Cl* + H*"}, {"series": "dissociative adsorption, as the site's atoms change (reaction: SiH₃Cl(g) → SiH₂Cl* + H*; crystal: Si; face: (001)-2×1; cover of the other sites: none; site: neighbouring atoms of two dimers in one row)", "what_changes": "the site's atoms", "here": "at neighbouring atoms of two dimers in one row (bare Si and bare Ge)"}, {"series": "dissociative adsorption, as the site changes (reaction: SiH₃Cl(g) → SiH₂Cl* + H*; crystal: Si; face: (001)-2×1; cover of the other sites: none; site's atoms: Si and Ge)", "what_changes": "the site", "here": "at neighbouring atoms of two dimers in one row (bare Si and bare Ge)"}], "method": {"slab": "The slab has 7 atomic layers, and was built at the bulk's r²SCAN+rVV10 lattice constants. Its lowest two layers are held, as is the underside's ending of H. The top's reconstruction and cover were chosen, and weren't tested against others. For this record DFT relaxed all but the 64 held atoms of the slab's 144 (GeSi₁₁₁H₃₂), in a periodic cell of 15.37 by 15.37 Å at 90° (2.36 nm²) that is 25 Å high.", "dft": "Plane-wave PAW DFT in our DFT code, with a cutoff of 510 eV (around which the plane waves fade out), the single k-point (0.25, 0.25), Gaussian smearing of 0.02 eV and a dipole correction. Each gas is one molecule in a box, at the same cutoff. Structures were converged on r²SCAN+rVV10's own forces, to 0.03 eV/Å unless a doubt says otherwise, by our optimiser, in which a learned potential only chooses the next point. Each energy is then a single point with a search for lower electronic states, magnetic ones included. The values in HSE06-D3(BJ), rev-vdW-DF2 and RPBE are such single points on r²SCAN+rVV10's structures, and not those methods' own minima or saddles. RPBE has no dispersion term, so can put a state that dispersion binds, as it does a large adsorbed molecule, far too high.", "search": "Paths were searched with the potential PET-MAD (PET-MAD-S 1.6, learned from r²SCAN without spin), with D3(BJ) added. From 2 choices of reacting atoms it relaxed 109 poses with the bonds half made, tried to climb from 20 of them to saddles, and drove the bonds from 10 other starts, and found 7 paths, repeats included. The choices were of these sorts: SiH₂Cl goes to the Si atom and H to the Ge atom; SiH₂Cl goes to the Ge atom and H to the Si atom. 2 of the lowest paths were then tried in DFT. The record gives one that runs downhill from the gas if there is one, and otherwise the lowest, preferring those without side reactions. Each saddle has a negative curvature in DFT, and was followed down on both sides. A lower path, or another reaction altogether, may exist. Any barrier between the gas and the path's start wasn't searched for in DFT.", "zero_point_terms": "They are harmonic, from the vibrations of 12 atoms at and around the reacting bonds, with all the others held. Each is for r²SCAN+rVV10's own states, and needn't suit a method whose value is between others.", "warnings": "The optimiser's points go through the program's interface for dynamics, which can warn of a trajectory's energy whenever the search jumps to an unrelated structure. A real change of electronic state at a given structure shows against its single point, and is then listed as a doubt."}, "known_errors": ["This sort of step missed our check against measurements. Against 3 measured activation energies of hydrides' and HCl's sticking on Si(001) and Ge(001), with zero-point terms added and the lowest of our mechanisms for each, r²SCAN+rVV10 was off by 0.33 eV on average (98% of their mean size), and too low in each. On the same structures the error was 0.26 eV (77%) in HSE06-D3(BJ), 0.21 eV (62%) in rev-vdW-DF2, 0.19 eV (57%) in RPBE. An apparent activation energy of sticking is only a rough measure of the saddle's energy from the gas.", "In 94 random steps of this kind, a second search with two to four times the tries found a path more than 0.1 eV lower, or one with no barrier, in 6, where barriers averaged 1.0 eV. Six slower ones hadn't ended, and neither search can find a mechanism that wasn't among its routes.", "On our structures, mostly of non-metals, VASP's single points repeated 133 of r²SCAN+rVV10's barriers to 0.008 eV on average (1% of their mean size), and 159 reaction energies to 0.012 eV (1%). A finer k-mesh moved such values by under 0.01 eV on average (under 1%), and by 0.17 eV at most.", "Energies are electronic ones, extrapolated to no smearing, with no zero-point, thermal or entropy terms and no spin–orbit coupling. They hold for this slab and coverage, and the slab's size wasn't varied for this case."], "doubts": ["Some of these results are doubtful; see the notes after them."], "reacting_bonds": {"site_and_mechanism": "SiH₂Cl goes to the Ge atom and H to the Si atom", "bonds_to_form": ["Si145–Ge15", "H147–Si11"], "bonds_to_break": ["Si145–H147"]}, "outcome": "One saddle was found on the path.", "values": [{"quantity": "barrier", "definition": "The energy of the saddle less that of the adsorbed complex. The path itself starts 0.06 eV above the latter, and no barrier between those two was calculated.", "eV": {"r²SCAN+rVV10": 0.45, "HSE06-D3(BJ)": 0.56, "rev-vdW-DF2": 0.5, "RPBE": 0.37}, "agreement": "The slab's 3 methods with dispersion span 0.11 eV, or 24% of r²SCAN+rVV10's value.", "zero_point_term_to_add_eV": {"r²SCAN+rVV10": -0.05}}, {"quantity": "saddle's energy from the gas", "definition": "The energy of the saddle less that of the reactants apart. It's negative where the saddle lies below the gas's level.", "eV": {"r²SCAN+rVV10": -0.03, "HSE06-D3(BJ)": -0.05, "rev-vdW-DF2": 0.03, "RPBE": 0.52}, "agreement": "The slab's 3 methods with dispersion lie on both sides of zero, and span 0.08 eV.", "zero_point_term_to_add_eV": {"r²SCAN+rVV10": -0.03}}, {"quantity": "reverse barrier", "definition": "The energy of the saddle less that of the path's end.", "eV": {"r²SCAN+rVV10": 1.82, "HSE06-D3(BJ)": 1.82, "rev-vdW-DF2": 1.42, "RPBE": 1.48}, "agreement": "The slab's 3 methods with dispersion span 0.40 eV, or 22% of r²SCAN+rVV10's value.", "zero_point_term_to_add_eV": {"r²SCAN+rVV10": -0.06}}, {"quantity": "largest rise", "definition": "Each method's own largest rise from one state to a later one, between the reactants and the products, among the states that it calculated. In r²SCAN+rVV10 it's from the adsorbed complex to the saddle.", "eV": {"r²SCAN+rVV10": 0.45, "HSE06-D3(BJ)": 0.56, "rev-vdW-DF2": 0.5, "RPBE": 0.52}, "agreement": "The slab's 3 methods with dispersion span 0.11 eV, or 24% of r²SCAN+rVV10's value.", "zero_point_term_to_add_eV": {"r²SCAN+rVV10": -0.05}}, {"quantity": "adsorption energy", "definition": "The energy of the adsorbed complex less that of the reactants apart. It's negative where the gas binds, before it reacts. Only places near the reacting sites were searched.", "eV": {"r²SCAN+rVV10": -0.48, "HSE06-D3(BJ)": -0.61, "rev-vdW-DF2": -0.46, "RPBE": 0.15}, "agreement": "The slab's 3 methods with dispersion agree on the sign, and span 0.15 eV, or 31% of r²SCAN+rVV10's value. RPBE, without dispersion, has the opposite sign to r²SCAN+rVV10.", "zero_point_term_to_add_eV": {"r²SCAN+rVV10": 0.02}}, {"quantity": "reaction energy", "definition": "The energy of the path's end less that of the reactants apart. It's negative where the step releases energy. The product is the minimum in which this path ends, relaxed again from a start with unpaired spins, and may not be the lowest.", "eV": {"r²SCAN+rVV10": -1.85, "HSE06-D3(BJ)": -1.88, "rev-vdW-DF2": -1.39, "RPBE": -0.95}, "agreement": "The slab's 3 methods with dispersion agree on the sign, and span 0.49 eV, or 26% of r²SCAN+rVV10's value. RPBE, without dispersion, has the same sign as r²SCAN+rVV10.", "zero_point_term_to_add_eV": {"r²SCAN+rVV10": 0.04}}, {"quantity": "reaction energy to the lowest product found", "definition": "The same equation's energy, to the lowest product of a separate search over sites and conformers, which a learned potential proposed and DFT relaxed. No path to that product was calculated. This case's series take this value. Its route or site, before it relaxed: SiH₂Cl goes to the Ge atom and H to the Si atom. In it Si11 is bonded to H147, Si27, Si23 and Si12; Ge15 is bonded to Si145, Si31, Si27 and Si16; Si145 is bonded to H149, H148, Cl146 and Ge15; H147 is bonded to Si11.", "eV": {"r²SCAN+rVV10": -1.95, "HSE06-D3(BJ)": -2.0, "rev-vdW-DF2": -1.49, "RPBE": -0.93}, "agreement": "The slab's 3 methods with dispersion agree on the sign, and span 0.51 eV, or 26% of r²SCAN+rVV10's value. RPBE, without dispersion, has the same sign as r²SCAN+rVV10."}], "rate_constants": {"about": "log₁₀ of rates in s⁻¹ over one saddle at one site, by harmonic transition-state theory. Each takes its method's energies, and r²SCAN+rVV10's quantum vibrations of the atoms that the zero-point terms cover, with those under 50 cm⁻¹ raised to that. The spread is that of the methods with dispersion. It isn't the whole error, since tunnelling, other paths, anharmonic motion and the other atoms' entropy are left out. None is given where a barrier is too low for the theory, or from a molecule that the method binds by under 3kT. They haven't been checked against measurements, and aren't rates of growth or etching.", "tables": [{"of": "From the gas over the saddle. It's for a free site and an ideal gas at 1 Torr, and holds while adsorbed molecules mostly desorb again. None is given where they would mostly fill the site.", "rates": [{"celsius": 400, "log10_per_second": {"r²SCAN+rVV10": 1.5, "HSE06-D3(BJ)": 1.7, "rev-vdW-DF2": 1.0, "RPBE": -2.6}, "spread_in_decades": 0.7}, {"celsius": 600, "log10_per_second": {"r²SCAN+rVV10": 1.6, "HSE06-D3(BJ)": 1.7, "rev-vdW-DF2": 1.2, "RPBE": -1.6}, "spread_in_decades": 0.5}, {"celsius": 800, "log10_per_second": {"r²SCAN+rVV10": 1.7, "HSE06-D3(BJ)": 1.8, "rev-vdW-DF2": 1.4, "RPBE": -0.9}, "spread_in_decades": 0.4}, {"celsius": 1000, "log10_per_second": {"r²SCAN+rVV10": 1.8, "HSE06-D3(BJ)": 1.9, "rev-vdW-DF2": 1.5, "RPBE": -0.4}, "spread_in_decades": 0.4}]}, {"of": "From the adsorbed complex over the saddle. The molecule can desorb instead, so this doesn't rank gases by how readily they react.", "rates": [{"celsius": 400, "log10_per_second": {"r²SCAN+rVV10": 8.6, "HSE06-D3(BJ)": 7.8, "rev-vdW-DF2": 8.2, "RPBE": null}, "spread_in_decades": 0.8}, {"celsius": 600, "log10_per_second": {"r²SCAN+rVV10": 9.3, "HSE06-D3(BJ)": 8.6, "rev-vdW-DF2": 9.0, "RPBE": null}, "spread_in_decades": 0.7}, {"celsius": 800, "log10_per_second": {"r²SCAN+rVV10": 9.7, "HSE06-D3(BJ)": 9.2, "rev-vdW-DF2": 9.5, "RPBE": null}, "spread_in_decades": 0.5}, {"celsius": 1000, "log10_per_second": {"r²SCAN+rVV10": 10.0, "HSE06-D3(BJ)": 9.6, "rev-vdW-DF2": 9.8, "RPBE": null}, "spread_in_decades": 0.4}]}, {"of": "Backwards from the path's end over the saddle.", "rates": [{"celsius": 400, "log10_per_second": {"r²SCAN+rVV10": -0.7, "HSE06-D3(BJ)": -0.7, "rev-vdW-DF2": 2.3, "RPBE": 1.9}, "spread_in_decades": 3.0}, {"celsius": 600, "log10_per_second": {"r²SCAN+rVV10": 2.4, "HSE06-D3(BJ)": 2.3, "rev-vdW-DF2": 4.7, "RPBE": 4.4}, "spread_in_decades": 2.4}, {"celsius": 800, "log10_per_second": {"r²SCAN+rVV10": 4.3, "HSE06-D3(BJ)": 4.3, "rev-vdW-DF2": 6.2, "RPBE": 5.9}, "spread_in_decades": 1.9}, {"celsius": 1000, "log10_per_second": {"r²SCAN+rVV10": 5.6, "HSE06-D3(BJ)": 5.6, "rev-vdW-DF2": 7.2, "RPBE": 7.0}, "spread_in_decades": 1.6}]}]}, "notes": ["HSE06-D3(BJ)'s values are less sure, since the program warned of the surface before the step, the saddle, the path's end and the adsorbed complex (dispersion reference change)."], "states": {"about": "All of these are r²SCAN+rVV10's, unless a key names another method. An atom's number is its place in the cell, and a bonded neighbour is any atom within about 1.3 times the sum of the covalent radii, which at a saddle can be a mere contact. Energies count from the surface before the step, with any arriving gas far away. An imaginary wavenumber is from DFT's curvature along a direction that the optimiser's model gave, so its size is a lower limit. Stiff vibrations are the harmonic ones above 1300 cm⁻¹, of the atoms around the reacting bonds alone. Bader's charges are left out where their basins were doubtful, and on a slab with covalent bonds between like atoms, where their signs can mislead. Löwdin's are on another scale, and are too positive by the electrons that their orbitals miss, as their mean shows. Atoms' moments are Hirshfeld's. A slab's gap and edges are those of the whole thin slab at its k-points, surface states and underside included, so they aren't the material's own. Those points omit Γ, so they can overstate even the slab's gap, and serve only to compare states. Where a molecule has no bound empty level, its LUMO is a state of its box. The dipole is the whole cell's, and is positive where its positive end is on top.", "in_order": [{"state": "the surface before the step", "is": "a minimum", "bonded_neighbours_Å": {"Si11": "Si27 2.32, Si23 2.33, Si12 2.34", "Ge15": "Si16 2.45, Si27 2.47, Si31 2.47"}, "loewdin_charges_e": {"Si11": 0.24, "Ge15": -0.16, "mean of all atoms": 0.04}, "gap_eV": {"r²SCAN+rVV10": 0.59, "HSE06-D3(BJ)": 0.97}, "band_edges_from_the_vacuum_eV": {"r²SCAN+rVV10": {"highest_filled": -5.33, "lowest_empty": -4.74}, "HSE06-D3(BJ)": {"highest_filled": -5.49, "lowest_empty": -4.53}}, "dipole_e_Å": -0.3}, {"state": "the arriving gas", "is": "a molecule of SiH₃Cl", "lengths_Å": {"Si145–H147": 1.48}, "stiff_vibrations_per_cm": [2246, 2255, 2256], "bonded_neighbours_Å": {"Si145": "H148 1.48, H147 1.48, H149 1.48, Cl146 2.05", "H147": "Si145 1.48"}, "loewdin_charges_e": {"Si145": 0.8, "H147": -0.08, "mean of all atoms": 0.06}, "homo_lumo_gap_eV": {"r²SCAN+rVV10": 7.31, "HSE06-D3(BJ)": 7.88}}, {"state": "the adsorbed complex", "is": "a minimum off the path, the lowest that was found with the gas whole, which may lie at another site", "energy_eV": -0.48, "lengths_Å": {"Si145–H147": 1.48, "Cl146–Si14": 2.61, "Si145–Si10": 3.88}, "stiff_vibrations_per_cm": [2251, 2274, 2286], "bonded_neighbours_Å": {"Si10": "Si9 2.33, Si22 2.38, Si26 2.39", "Si14": "Si26 2.35, Si30 2.35, Si13 2.39, Cl146 2.61", "Si145": "H148 1.47, H149 1.47, H147 1.48, Cl146 2.11", "Cl146": "Si145 2.11, Si14 2.61", "H147": "Si145 1.48"}, "loewdin_charges_e": {"Si10": -0.18, "Si14": 0.26, "Si145": 0.77, "Cl146": -0.13, "H147": -0.05, "mean of all atoms": 0.04}, "gap_eV": {"r²SCAN+rVV10": 0.6, "HSE06-D3(BJ)": 0.98}, "dipole_e_Å": 0.06, "other_bonds_since_the_reactants": "Si14–Cl146 formed"}, {"state": "the path's start", "is": "a minimum", "energy_eV": -0.42, "lengths_Å": {"Si145–Ge15": 4.2, "H147–Si11": 1.86, "Si145–H147": 1.54}}, {"state": "the saddle", "is": "a saddle", "energy_eV": -0.03, "lengths_Å": {"Si145–Ge15": 2.73, "H147–Si11": 1.72, "Si145–H147": 1.7}, "angles_deg": {"H147–Si145–Ge15": 75, "Si145–H147–Si11": 161}, "imaginary_wavenumber_per_cm": 117, "stiff_vibrations_per_cm": [1364, 2185, 2218], "bonded_neighbours_Å": {"Si11": "H147 1.72, Si27 2.33, Si23 2.38, Si12 2.42", "Ge15": "Si27 2.39, Si16 2.43, Si31 2.46, Si145 2.73", "Si145": "H149 1.48, H148 1.48, H147 1.70, Cl146 2.09, Ge15 2.73", "H147": "Si145 1.70, Si11 1.72"}, "loewdin_charges_e": {"Si11": 0.22, "Ge15": -0.14, "Si145": 0.71, "H147": -0.1, "mean of all atoms": 0.04}, "gap_eV": {"r²SCAN+rVV10": 0.58, "HSE06-D3(BJ)": 0.95}, "dipole_e_Å": -0.47}, {"state": "the path's end", "is": "a minimum", "energy_eV": -1.85, "lengths_Å": {"Si145–Ge15": 2.37, "H147–Si11": 1.49, "Si145–H147": 4.08}, "stiff_vibrations_per_cm": [2176, 2200, 2219], "bonded_neighbours_Å": {"Si11": "H147 1.49, Si27 2.35, Si23 2.35, Si12 2.40", "Ge15": "Si145 2.37, Si31 2.40, Si27 2.40, Si16 2.44", "Si145": "H149 1.48, H148 1.48, Cl146 2.06, Ge15 2.37", "H147": "Si11 1.49"}, "loewdin_charges_e": {"Si11": 0.17, "Ge15": -0.1, "Si145": 0.68, "H147": -0.03, "mean of all atoms": 0.04}, "moments_muB": {"cell": 0.0, "Si16": -0.56, "Si12": 0.56}, "gap_eV": {"r²SCAN+rVV10": 0.58, "HSE06-D3(BJ)": 0.94}, "dipole_e_Å": -0.3}]}, "structures": {"about": "Positions in Å of the reacting groups and the atoms that hold them, with the vacuum along +z. The slab is periodic in its plane, so two bonded atoms may be printed a cell apart. The minima and saddles are r²SCAN+rVV10's.", "the path's start": "Si11 8.65 7.69 14.64; Si12 10.95 7.70 15.29; Ge15 8.28 11.50 15.39; Si16 10.58 11.52 14.55; Si23 7.80 5.67 13.81; Si27 7.81 9.70 13.77; Si31 7.78 13.34 13.82; Si145 6.74 8.02 17.16; Cl146 5.94 6.17 17.45; H147 8.05 7.78 16.40; H148 5.86 8.85 16.31; H149 7.11 8.64 18.44", "the saddle": "Si11 8.57 7.80 14.79; Si12 10.93 7.73 15.31; Ge15 8.31 11.34 15.14; Si16 10.66 11.48 14.54; Si23 7.78 5.74 13.90; Si27 7.82 9.62 13.55; Si31 7.74 13.35 13.85; Si145 7.22 9.82 17.14; Cl146 7.06 8.23 18.49; H147 8.07 8.72 16.16; H148 5.91 9.91 16.44; H149 7.46 10.92 18.10", "the path's end": "Si11 8.36 7.66 14.99; Si12 10.76 7.69 14.95; Ge15 8.42 11.53 15.02; Si16 10.86 11.56 14.93; Si23 7.80 5.71 13.80; Si27 7.78 9.58 13.77; Si31 7.78 13.45 13.73; Si145 7.55 11.64 17.22; Cl146 8.48 10.21 18.38; H147 7.84 7.66 16.39; H148 6.10 11.37 17.24; H149 7.82 12.97 17.82"}, "notes_on_the_results": {"doubts": ["A further relaxation, which began with an unpaired electron on each lone dangling bond, lowered the path's end by 0.18 eV in r²SCAN+rVV10, and the values use that form. The way to it wasn't calculated, and any other state with two such bonds may be too high by about as much.", "The program warned of the lowest product in HSE06-D3(BJ) (dispersion reference change)."]}, "run_times": ["relaxations with the learned potential PET-MAD and D3(BJ) (144 atoms): 31 s on 8 vCPUs (Intel Xeon).", "r²SCAN+rVV10 relaxation in our DFT code, with the learned potential PET-MAD choosing the steps, 17 runs (144 to 151 atoms): 48 to 681 s each on 16 vCPUs (AMD EPYC, Intel Xeon).", "r²SCAN+rVV10 single point in our DFT code, with a search for lower electronic states, 19 runs (144 to 149 atoms): 133 to 1,055 s each on 16 vCPUs (AMD EPYC, AMD EPYC 9755).", "search for the step's paths with the learned potential PET-MAD and D3(BJ) (149 atoms): 2,648 s on 16 vCPUs (Intel Xeon).", "r²SCAN+rVV10 relaxation of a molecule in our DFT code, with the learned potential PET-MAD choosing the steps (5 atoms): 15 s on 8 vCPUs (AMD EPYC).", "r²SCAN+rVV10 single point of a molecule in our DFT code, with a search for lower electronic states (5 atoms): 17 s on 8 vCPUs (AMD EPYC).", "r²SCAN+rVV10 search for saddles and their ends in our DFT code, with the learned potential PET-MAD choosing the steps (149 atoms): 1,875 s on 16 vCPUs (Intel Xeon).", "search for the lowest product with the learned potential PET-MAD and D3(BJ) (149 atoms): 418 s on 16 vCPUs (AMD EPYC).", "rev-vdW-DF2 single point in our DFT code, with a search for lower electronic states, 2 runs (144 to 149 atoms): 59 to 307 s each on 16 vCPUs (AMD EPYC, AMD EPYC 9755).", "RPBE single point in our DFT code, with a search for lower electronic states, 2 runs (144 to 149 atoms): 63 to 184 s each on 16 vCPUs (AMD EPYC 9755, Intel Xeon).", "HSE06-D3(BJ) single point in our DFT code, with a search for lower electronic states (149 atoms): 25 s on one H100.", "rev-vdW-DF2 single point of a molecule in our DFT code, with a search for lower electronic states (5 atoms): 19 s on 8 vCPUs (AMD EPYC).", "RPBE single point of a molecule in our DFT code, with a search for lower electronic states (5 atoms): 10 s on 8 vCPUs (AMD EPYC).", "HSE06-D3(BJ) single point of a molecule in our DFT code, with a search for lower electronic states (5 atoms): 18 s on 8 vCPUs (AMD EPYC).", "HSE06-D3(BJ) single point in our DFT code, with a search for lower electronic states (144 atoms): 21 s on one H200.", "rev-vdW-DF2 single points on 3 structures in our DFT code, with a search for lower electronic states (149 atoms): 389 s on 16 vCPUs (AMD EPYC).", "RPBE single points on 3 structures in our DFT code, with a search for lower electronic states (149 atoms): 301 s on 16 vCPUs (AMD EPYC).", "HSE06-D3(BJ) single points on 3 structures in our DFT code, with a search for lower electronic states (149 atoms): 4,015 s on 16 vCPUs (AMD EPYC 9755).", "r²SCAN+rVV10 force constants by finite differences in our DFT code, 4 runs (144 to 149 atoms): 428 to 6,532 s each on 16 vCPUs (AMD EPYC, Intel Xeon).", "r²SCAN+rVV10 force constants by finite differences in our DFT code (5 atoms): 81 s on 8 vCPUs (AMD EPYC)."]}